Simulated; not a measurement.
{"formula": "TiSn9O20", "space_group": "C2/m", "property": "surface energy and band edges", "of": {"face": "(0 1 0)", "termination": "5 O, with TiSn9O10 at 1.31 Å beneath it as cut"}, "method": {"name": "r²SCAN on a slab, with HSE06 for the band edges that are marked so", "program": "dft", "known_error": "In our tests on ten faces, ionisation energies were on average 0.4 eV off in HSE06 and 0.8 in r²SCAN, and up to 1.1 and 1.7 too low (MgO), and seven faces' affinities 0.3 and 0.4 eV off on average, and up to 0.9 and 1.2; the surface energy is untested."}, "notes": ["The band edges are the crystal's own, and leave out the face's states in the gap.", "The cut breaks 7.5 Sn–O (2.05 Å) and 1.9 Ti–O (2.00 Å) bonds per nm², for the two new faces together.", "The slab is bare and stoichiometric. A learned potential (PET-OMat) chose its cut and starting positions, from which r²SCAN relaxed it, with its middle held. A reconstruction may have been missed.", "The values leave out spin–orbit coupling.", "The remaining notes are on the crystal's structure and ground state.", "The gap in r²SCAN is typically 20 to 30% too narrow, by our tests."], "caution": "Some of these results are doubtful; see the notes after them.", "values": {"surface_energy_J_per_m2": 1.32, "ionisation_energy_eV": 8.14, "electron_affinity_eV": 5.94, "ionisation_energy_hse06_eV": 9.04, "electron_affinity_hse06_eV": 5.77, "gap_at_face_eV": 1.53, "filled_surface_states_above_valence_top_eV": 0.45, "empty_surface_states_below_conduction_bottom_eV": 0.23, "tensile_surface_stress_averaged_over_directions_N_per_m": 0.7, "outer_atoms_move_out_from_slab_middle_A": {"O": {"least": -0.04, "greatest": 0.07}}}, "structure": {"cell": {"a": 14.379, "b": 6.705, "c": 7.425, "beta": 92.48}, "sites": [["Ti", "2a", 0, 0, 0], ["Sn", "2c", 0, 0, 0.5], ["Sn", "4i", 0.1976, 0, 0.1988], ["Sn", "4i", 0.1994, 0, 0.7015], ["Sn", "4i", 0.3992, 0, 0.4013], ["Sn", "4i", 0.4012, 0, 0.9022], ["O", "4g", 0, 0.2987, 0], ["O", "4i", 0.0565, 0, 0.2469], ["O", "4i", 0.1329, 0, 0.9428], ["O", "4i", 0.2599, 0, 0.4554], ["O", "4i", 0.338, 0, 0.1451], ["O", "4i", 0.4618, 0, 0.6567], ["O", "8j", 0.1009, 0.1946, 0.5952], ["O", "8j", 0.1999, 0.3056, 0.1976]], "relaxed_in": "r²SCAN", "starting_structure": "a calculated one from the Materials Project", "slab": {"atoms": 180, "thickness_A": 20.1, "surface_cell": {"a": 7.43, "b": 14.38, "gamma": 92.5}}}, "ground_state": {"method": "r²SCAN", "program": "dft", "energy_above_hull_meV_per_atom": 11, "magnetic_order": "none"}, "notes_on_the_results": {"notes": ["The surface stress isn't converged with thickness: a thinner slab gives 1.4 N/m."]}, "run_times": {"this_property": ["The learned potential PET-OMat, first guess at the structure, which DFT may not use (30 atoms): 18 s on 4 vCPUs (Intel Xeon).", "The learned potential PET-OMat, screening and relaxations of candidate slabs, 3 runs (at most 128 atoms): from 98 s (1 face) to 14 min (15 faces) on 16 vCPUs (AMD EPYC), summing to 18 min.", "r²SCAN relaxation in a fixed cell, 5 runs (6 k-points, cell with vacuum): from 47 s (120 atoms, 6 steps) to 5.7 min (180 atoms, 7 steps) on 16 vCPUs, summing to 16 min.", "r²SCAN relaxation in a fixed cell (120 atoms, 6 k-points, cell with vacuum, 8 steps): 6 s on one H100 GPU.", "r²SCAN single point, 2 runs (120 atoms, 6 k-points, cell with vacuum): 4 s each on one H100 GPU.", "r²SCAN single point, 3 runs (30 atoms): from 42 s to 1.7 min (both of those: 48 k-points) on 4 vCPUs, summing to 3.7 min.", "r²SCAN single point, 8 runs (cell with vacuum): from 11 s (120 atoms, 2 k-points) to 3.6 min (150 atoms, 6 k-points) on 16 vCPUs, summing to 9.9 min.", "r²SCAN single point with band energies, 3 runs (6 k-points, cell with vacuum): from 6.0 min (180 atoms, bands at 14 k-points) to 7.3 min (150 atoms, bands at 17 k-points) on 16 vCPUs (Intel Xeon), summing to 20 min.", "r²SCAN single point with band energies, 2 runs (30 atoms, bands at 1 k-point): 28 s (36 k-points) and 32 s (3×3×3 k-mesh) on 4 vCPUs (Intel Xeon).", "HSE06 single point (30 atoms, 36 k-points): 38 s on 16 vCPUs (Intel Xeon).", "HSE06 single point, 3 runs (cell with vacuum): from 69 s to 3.5 min (both of those: 120 atoms, 2 k-points) on 16 vCPUs, summing to 6.3 min.", "Together these used 19 vCPU-hours and 14 s of an H100.", "These runs were for 3 cuts of its faces together."]}}